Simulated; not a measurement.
{"formula": "Cu2InGaS4", "space_group": "I-4", "property": "infrared spectrum", "method": {"name": "r²SCAN, from the harmonic vibrations at Γ and the Born charges", "program": "dft", "known_error": "In our tests of r²SCAN on 200 measured infrared and Raman lines of 41 crystals, half of the frequencies were within 1.6% and nine in ten within 7%, soft ones worst, but no intensity was compared with a measurement."}, "notes": ["By symmetry, the optical modes are 3A, seen in Raman spectra alone; and 6B + 6E, seen in both Raman and infrared spectra.", "The lines are at their harmonic, transverse frequencies. Stability away from Γ wasn't calculated. Only some are described one by one, mostly the strongest. Intensities are areas, averaged over directions and for a mole of the formula as it's written. A relative one has the largest as 100. Brackets give the direction of the field that is absorbed. Only the main shares of the kinetic energy are given. A line with no motion named may still stretch bonds.", "The remaining notes are on the crystal's structure and ground state.", "r²SCAN puts Cu's and Ag's filled d levels too high, so such a compound's gap is typically 0.6 to 1.1 eV too narrow, and can close."], "structure": {"cell": {"a": 5.416, "c": 10.839}, "sites": [["Cu", "2a", 0, 0, 0], ["Cu", "2c", 0, 0.5, 0.25], ["In", "2b", 0, 0, 0.5], ["Ga", "2d", 0, 0.5, 0.75], ["S", "8g", 0.2342, 0.2363, 0.8685]], "relaxed_in": "r²SCAN", "starting_structure": "a calculated one from the Open Quantum Materials Database"}, "values": {"infrared_active_lines": 12, "strongest_line_cm-1": 305, "its_intensity_km_per_mol": 546, "total_intensity_km_per_mol": 1914, "highest_polar_longitudinal_frequency_cm-1": 365, "lines": [{"frequency_cm-1": 76, "symmetry": "E (⊥ c)", "relative_intensity": 0, "raman_active": true, "kinetic_energy": "Cu 66%, In 17%"}, {"frequency_cm-1": 242, "symmetry": "B (∥ c)", "relative_intensity": 56, "raman_active": true, "kinetic_energy": "S 75%, Cu 17%", "motion": "stretches Cu–S"}, {"frequency_cm-1": 253, "symmetry": "E (⊥ c)", "relative_intensity": 70, "raman_active": true, "kinetic_energy": "S 78%", "motion": "stretches Cu–S"}, {"frequency_cm-1": 305, "symmetry": "E (⊥ c)", "relative_intensity": 100, "raman_active": true, "kinetic_energy": "S 77%"}, {"frequency_cm-1": 335, "symmetry": "E (⊥ c)", "relative_intensity": 50, "raman_active": true, "kinetic_energy": "S 81%, Ga 17%", "motion": "stretches Ga–S"}, {"frequency_cm-1": 337, "symmetry": "B (∥ c)", "relative_intensity": 43, "raman_active": true, "kinetic_energy": "S 80%, Ga 19%", "motion": "stretches Ga–S"}, {"frequency_cm-1": 341, "symmetry": "B (∥ c)", "relative_intensity": 26, "raman_active": true, "kinetic_energy": "S 89%"}], "all_absorbing_lines_cm-1": [76, 88, 100, 101, 151, 176, 242, 253, 305, 335, 337, 341], "their_relative_intensities": [0, 2, 0, 1, 2, 1, 56, 70, 100, 50, 43, 26]}, "ground_state": {"method": "r²SCAN", "program": "dft", "energy_above_hull_meV_per_atom": 4, "magnetic_order": "none"}, "notes_on_the_results": {"notes": ["The Born charges, as means over directions and each element's atoms, are 0.75 for Cu, 2.95 for In, 2.72 for Ga and −1.79 for S."]}, "run_times": {"this_property": ["r²SCAN DFPT Γ-point phonons, permittivity and Born charges with their ground state (8 atoms, 245 k-points, 960-point k-mesh for the field's response in a reduced basis): 10 min on 16 vCPUs (AMD EPYC)."]}}